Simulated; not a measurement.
{"formula": "Ba2TiGe2O8", "space_group": "P4bm", "property": "relaxed structure and ground state", "method": {"name": "r²SCAN+D4", "program": "dft", "in_general": "The crystal is relaxed with density functional theory in a plane-wave PAW code, using r²SCAN+D4, with spin. That is r²SCAN, a meta-GGA functional, with the D4 correction for dispersion forces. DFT starts from a learned potential's guess (PET-MAD or PET-OMat) where that lies near the starting structure, and from the starting structure too where the guess goes far. A few collinear magnetic orders are tried wherever a moment survives, and the relaxation keeps the starting symmetry unless such an order lowers it. All this is at 0 K, for perfectly ordered crystals, without zero-point energy, spin–orbit coupling or a Hubbard U. D4 adds an attraction between pairs of atoms, whose strength goes by their elements, their numbers of neighbours and their estimated charges, and a term for triples. For many elements the pairs' strength can change abruptly with the number of neighbours, which put steps of up to 40 meV per atom in the energies of their measured crystals as we scaled the cells. Such steps turned up with Be, Na, Mg, K, Ca, Cr, Mn, Fe, Co, Ni, Rb, Sr, Tc, Ru, Pd, In, Sn, Cs, Ba, Eu, Re, Os, Tl and Pb, though seldom with some of them. Smaller ones, of up to about 7 meV per atom, also turned up with some of the other elements, most often Mo and W."}, "notes": ["The dispersion term of r²SCAN+D4 can change abruptly with an atom's number of neighbours. As we scaled measured crystals' cells, this put steps of up to 10 meV per atom in the energies of some with Ba. We didn't check this crystal or its elements' references for such a step. One could make its cell and energy wrong."], "structure": {"cell": {"a": 8.746, "c": 5.336}, "sites": [["Ba", "4c", 0.172, 0.672, 0], ["Ti", "2a", 0, 0, 0.4439], ["Ge", "4c", 0.3681, 0.8681, 0.4795], ["O", "2a", 0, 0, 0.76], ["O", "2b", 0.5, 0, 0.3417], ["O", "4c", 0.3732, 0.8732, 0.7997], ["O", "8d", 0.0808, 0.1983, 0.3304]], "relaxed_in": "r²SCAN+D4", "starting_structure": "a measured one from the Crystallography Open Database", "before_relaxation": {"space_group": "Cmm2", "cell": {"a": 12.292, "b": 12.31, "c": 5.366}, "sites": [["Ba", "4d", 0.1723, 0, 0], ["Ba", "4e", 0, 0.3277, 0.0007], ["Ti", "4c", 0.25, 0.25, 0.5377], ["Ge", "4d", 0.3695, 0, 0.5037], ["Ge", "4e", 0, 0.1325, 0.5142], ["O", "2a", 0, 0, 0.6548], ["O", "2b", 0, 0.5, 0.6348], ["O", "4c", 0.25, 0.25, 0.2177], ["O", "4d", 0.3734, 0, 0.189], ["O", "4e", 0, 0.1246, 0.1925], ["O", "8f", 0.1143, 0.1914, 0.6548], ["O", "8f", 0.1922, 0.3924, 0.6368]]}}, "values": {"volume_Å3_per_atom": 15.7, "density_g_per_cm3": 4.85, "formation_energy_eV_per_atom": -2.734, "band_gap_eV": 4.53, "least_direct_gap_eV": 4.58, "magnetic_order": "none"}, "measured": ["Measured at an unlisted temperature, in space group Cmm2: a = 12.292 Å, b = 12.310 Å and c = 5.366 Å (Nippon Kagaku Kaishi, page 1557, 1981; COD 1535735). The relaxed volume is 0.5% larger. The relaxed crystal is more symmetric than the measured one: its cell's shape differs by strains of up to 0.7%, and its atoms are displaced by up to 0.10 Å."], "notes_on_the_results": {"notes": ["Relaxed Ba₂TiGe₂O₈: space group P4bm, 26 atoms in the primitive cell, 15.70 Å³ per atom, 4.85 g/cm³", "The crystal began in space group Cmm2 with 26 atoms in the primitive cell, and ended within 0.03 Å of this higher symmetry.", "Neighbours: Ba has 10 O (8 at 2.71 to 3.05 and 2 at 3.48 Å) [3 more O at 4.11 to 4.18 Å]. Ti has 5 O (1 at 1.69 and 4 at 1.97 Å) [TiO₅ square pyramid]. Ge has 4 O (1 at 1.71, 2 at 1.74 and 1 at 1.79 Å) [GeO₄ tetrahedron, angles 101 to 118°]. O1 has 1 Ti at 1.69 Å and 4 Ba at 3.48 Å. O2 has 2 Ge at 1.79 Å (131° apart) and 2 Ba at 2.80 Å. O3 has 1 Ge at 1.71 Å and 3 Ba (1 at 2.71 and 2 at 2.85 Å). O4 has 1 Ge at 1.74 Å, 1 Ti at 1.97 Å (Ge–O–Ti 135°) and 2 Ba at 2.80 and 3.05 Å. The shortest Ge–Ge distance is 3.26 Å, Ti–Ge 3.43 Å and Ba–Ge 3.53 Å.", "DFT ends in this structure both from the starting structure and from a learned potential's guess.", "Formation energy: −2.734 eV per atom, from bcc Ba (space group Im-3m), ω-Ti (space group P6/mmm; r²SCAN+D4 puts this form 18 meV per atom lower than hcp Ti), Ge (space group Fd-3m) and O₂ molecules.", "Magnetism: no moments survive from a start with parallel spins.", "Band gap (r²SCAN+D4): 4.53 eV, indirect, from a point near k = (0.25, 0.25, 0) to Γ. At their nearest, the two edges' k-points lie 0.25 Å⁻¹ apart. The least direct gap is 4.58 eV, at a point near k = (0.08, 0.08, 0). Here k is in the reciprocal axes of the conventional cell."]}, "run_times": {"this_calculation": ["r²SCAN+D4 single point, 3 runs (26 atoms): from 44 s to 72 s (both of those: 24 k-points, spin-polarised) on 4 vCPUs (Intel Xeon), summing to 2.7 min.", "r²SCAN+D4 relaxation (26 atoms, 24 k-points, 8 steps): 26 s on 16 vCPUs (Intel Xeon).", "r²SCAN+D4 relaxation (26 atoms, 16 k-points, 5 steps): 24 s on 4 vCPUs (Intel Xeon).", "r²SCAN+D4 single point with band energies, 2 runs (26 atoms, 24 k-points): 13 s (bands at 25 k-points) and 17 s (bands at 39 k-points) on 16 vCPUs (Intel Xeon).", "Together these used 27 vCPU-minutes."]}}